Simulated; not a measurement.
{"formula": "Dy2(SO3)2(SO4)·2H2O", "space_group": "C2/c", "property": "dielectric response", "method": {"name": "r²SCAN perturbation theory, at 0 K", "program": "our DFT code", "known_error": "In our tests against measurements, in r²SCAN, electronic permittivities of main-group and closed-shell compounds were typically 4% too high (65 crystals), and static ones under 20 were 4% off (85, mostly measured at room temperature); in oxides with 4f in the core, three electronic ones were within 7% and four static ones under 30 were 1 to 22% off, but no tested crystal was molecular or hydrogen-bonded."}, "notes": ["Harmonic stretches of bonds to H lie several per cent above the real ones.", "Any group that turns in the real crystal, and would add to the static permittivity, is held here in one orientation.", "The indices and the reflectance, at normal incidence, hold well below the gap and above the vibrations, and the polarisability is by Clausius and Mossotti's relation. A single permittivity is a mean over directions, and the single index and the reflectance follow from the mean electronic permittivity. The principal indices are listed lowest first, and the birefringence is their spread.", "Tensors have x along a and y in the plane of a and b, and a Born tensor is that of the atom at its site's listed position, with a row for each direction of the field. An element's sites are numbered in the structure's order.", "The listed frequencies are harmonic, at Γ and transverse, with each degenerate set given once. Stability away from Γ wasn't calculated.", "The remaining notes are on the crystal's structure and ground state.", "Dy is calculated as trivalent, with its 4f electrons held in the core, so their moment and levels are left out. Its PAW file is pslibrary's, regenerated with an added f projector that was set by agreement with VASP.", "The gap in r²SCAN is usually too narrow, but the 4f levels that are left out, above all Pr's and Tb's, can really lie inside a wide gap, and make the real one narrower still."], "structure": {"cell": {"a": 11.633, "b": 6.763, "c": 12.727, "beta": 102.31}, "sites": [["Dy", "8f", 0.1998, 0.0121, 0.1746], ["H", "8f", 0.0079, 0.3054, 0.3596], ["H", "8f", 0.0499, 0.1032, 0.4113], ["S", "4e", 0, 0.6669, 0.25], ["S", "8f", 0.2205, 0.4775, 0.576], ["O", "8f", 0.0204, 0.1781, 0.1214], ["O", "8f", 0.0432, 0.2086, 0.6718], ["O", "8f", 0.0953, 0.4655, 0.807], ["O", "8f", 0.1881, 0.0034, 0.4932], ["O", "8f", 0.2282, 0.1877, 0.3419], ["O", "8f", 0.2441, 0.3471, 0.1556]], "relaxed_in": "r²SCAN", "starting_structure": "a measured one from the Crystallography Open Database"}, "values": {"static_permittivity": 6.98, "electronic_permittivity": 2.81, "ionic_permittivity": 4.17, "refractive_index": 1.68, "principal_refractive_indices": [1.622, 1.691, 1.711], "birefringence": 0.089, "reflectance_below_the_gap": 0.064, "electronic_polarisability_Å3_per_formula_unit": 21.9, "static_permittivity_tensor": [[6.35, 0, -0.7], [0, 6.89, 0], [-0.7, 0, 7.7]], "electronic_permittivity_tensor": [[2.69, 0, -0.12], [0, 2.86, 0], [-0.12, 0, 2.87]], "born_charges_e": [{"site": "Dy", "mean": 4.03, "tensor": [[3.77, 0.21, -0.23], [0.31, 4.15, 0.03], [-0.12, -0.15, 4.16]]}, {"site": "H1", "mean": 0.54, "tensor": [[0.43, 0.16, -0.09], [0.11, 0.75, -0.15], [-0.07, -0.14, 0.43]]}, {"site": "H2", "mean": 0.59, "tensor": [[0.82, -0.33, 0.31], [-0.17, 0.45, -0.07], [0.19, -0.08, 0.51]]}, {"site": "S1", "mean": 3.82, "tensor": [[4.36, 0, -0.25], [0, 3.89, 0], [0.21, 0, 3.2]]}, {"site": "S2", "mean": 2.53, "tensor": [[1.76, -0.03, -0.79], [-0.19, 2.69, 0.06], [-0.96, -0.05, 3.14]]}, {"site": "O1", "mean": -1.12, "tensor": [[-1.37, 0.09, -0.23], [0.11, -1.13, -0.01], [-0.16, -0.03, -0.85]]}, {"site": "O2", "mean": -1.6, "tensor": [[-1.85, 0.76, 0.59], [0.67, -1.69, -0.51], [0.41, -0.49, -1.26]]}, {"site": "O3", "mean": -1.69, "tensor": [[-2.32, -0.58, -0.47], [-0.52, -1.59, -0.44], [-0.5, -0.4, -1.17]]}, {"site": "O4", "mean": -1.73, "tensor": [[-1.82, 0, 0.57], [0.05, -0.86, 0.11], [1.45, 0.21, -2.52]]}, {"site": "O5", "mean": -1.72, "tensor": [[-0.85, -0.14, 0.2], [0.21, -2.25, 0.78], [-0.18, 0.43, -2.05]]}, {"site": "O6", "mean": -1.74, "tensor": [[-0.76, -0.27, 0.26], [0.04, -2.47, 0.9], [-0.16, 0.6, -1.98]]}], "infrared_active_frequencies_cm-1": [82, 84, 99, 112, 117, 125, 129, 141, 146, 152, 173, 174, 180, 186, 213, 215, 224, 229, 237, 241, 260, 269, 284, 299, 304, 344, 344, 384, 436, 444, 455, 471, 493, 548, 559, 593, 593, 606, 608, 624, 626, 646, 675, 692, 836, 874, 926, 973, 985, 1012, 1039, 1082, 1119, 1153, 1654, 1659, 3512, 3516, 3649, 3657], "permittivity_that_each_adds": [0.0, 0.0, 0.2, 0.12, 0.05, 0.0, 0.05, 0.48, 0.01, 0.19, 0.19, 0.0, 0.37, 0.05, 0.16, 0.0, 0.01, 0.15, 0.61, 0.31, 0.02, 0.06, 0.04, 0.09, 0.01, 0.03, 0.02, 0.07, 0.0, 0.01, 0.0, 0.0, 0.01, 0.0, 0.05, 0.01, 0.08, 0.01, 0.01, 0.0, 0.01, 0.0, 0.07, 0.01, 0.16, 0.03, 0.13, 0.0, 0.07, 0.0, 0.0, 0.07, 0.06, 0.03, 0.0, 0.01, 0.01, 0.0, 0.0, 0.01], "other_optical_frequencies_cm-1": [39, 45, 72, 88, 93, 106, 107, 111, 127, 129, 133, 142, 153, 155, 170, 172, 174, 210, 215, 225, 228, 239, 256, 266, 274, 282, 285, 289, 346, 349, 405, 437, 458, 473, 474, 514, 553, 555, 588, 591, 602, 625, 630, 635, 647, 694, 697, 840, 881, 937, 945, 982, 983, 1013, 1085, 1117, 1172, 1662, 1666, 3506, 3509, 3650, 3657], "highest_polar_longitudinal_frequency_cm-1": 3671}, "ground_state": {"method": "r²SCAN", "program": "our DFT code", "energy_above_hull_meV_per_atom": 29, "magnetic_order_without_4f_moments": "none"}, "notes_on_the_results": {"notes": ["Of the 4.17 that the ions add to the mean permittivity, 0.61 comes from the vibration at 237 cm⁻¹ (kinetic energy 62% O, 19% Dy and 18% S), 0.48 from that at 141 cm⁻¹ (47% O, 27% S and 25% Dy) and 0.37 from that at 180 cm⁻¹ (58% O, 25% S and 16% Dy). The lowest vibration that adds 0.1 or more is at 99 cm⁻¹ (47% O, 30% Dy and 22% S), and adds 0.20. The polar vibrations' mean frequency, weighted by what each adds and taken over inverse squares, is 189 cm⁻¹.", "The lowest optical vibration's kinetic energy is 60% Dy, 29% O and 11% S, and the highest one's 94% H.", "The structure's symmetry forbids piezoelectricity."]}, "run_times": {"this_property": ["Our DFT code, r²SCAN DFPT Γ-point phonons, permittivity and Born charges with their ground state (42 atoms, 24 k-points): 21 min on 16 vCPUs (Intel Xeon)."]}}